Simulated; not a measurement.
{"material": "amorphous Si₈₁La₁₉ oxide", "nominal_atomic_percent": {"La": 6.54, "O": 65.58, "Si": 27.88}, "how_its_cells_were_made": "The learned potential PET-MAD-S 1.6 cooled 6 melts of about 99 atoms (starting temperature 3800 to 4400 K) at 84 to 97 K/ps, with its pressure corrected to DFT's, to 45% of their starting temperature, and then to 300 K in a few ps. VASP, in r²SCAN+rVV10 without spin, then relaxed each glass's atoms and volume at 0 K. Springs kept the hot anions from pairing. So fast a quench leaves more disorder than a real glass has, and the composition may really crystallise or unmix.", "cell": "Number 3 of 6. One cell's values scatter about the glass's.", "atoms_in_the_cell": {"La": 8, "O": 68, "Si": 28}, "structure": {"method": "A learned potential's quench, last relaxed in r²SCAN+rVV10 by our DFT code.", "cubic_cell_side_angstrom": 11.408, "positions_angstrom": {"La": [[9.85, 6.68, 5.08], [5.02, 4.01, 5.42], [2.34, 1.79, 3.81], [9.52, 9.58, 11.23], [0.61, 4.13, 0.8], [7.26, 6.27, 7.89], [1.6, 0.92, 10.46], [11.26, 4.01, 7.78]], "O": [[8.88, 0.22, 8.3], [11.04, 4.87, 9.99], [4.46, 1.27, 10.77], [10.34, 11.32, 3.52], [3.67, 11.09, 3.88], [8.41, 5.25, 9.7], [1.69, 6.04, 0.49], [5.25, 8.21, 0.1], [8.52, 2.75, 7.89], [1.98, 9.86, 8.29], [4.34, 3.18, 9.02], [8.48, 1.72, 10.36], [2.37, 8.1, 10.22], [0.6, 7.66, 8.29], [7.37, 2.51, 2.65], [9.63, 4.02, 6.02], [6.83, 7.68, 9.51], [7.21, 4.4, 6.05], [8.13, 9.67, 3.85], [2.83, 1.31, 1.34], [3.07, 5.62, 5.92], [9.66, 3.76, 3.42], [7.46, 10.7, 6.13], [9.79, 6.57, 7.53], [1.42, 9.13, 5.86], [11.12, 2.17, 10.85], [5.72, 9.32, 4.91], [9.77, 9.19, 8.33], [2.55, 5.03, 8.49], [0.19, 2.43, 5.03], [5.09, 9.31, 2.48], [7.42, 9.74, 11.03], [9.11, 6.89, 2.97], [10.41, 8.89, 4.83], [5.56, 0.88, 1.66], [3.16, 7.51, 7.8], [1.34, 6.91, 4.3], [1.66, 2.57, 8.52], [6.44, 0.58, 4.1], [2.16, 4.3, 3.86], [0.58, 8.43, 0.64], [1.26, 9.28, 3.22], [7.7, 4.99, 1.95], [3.46, 8.46, 4.37], [4.99, 0.09, 6.3], [3.02, 8.17, 1.33], [3.58, 2.34, 6.09], [3.89, 10.49, 0.46], [0.27, 1.96, 2.29], [2.28, 0.18, 6.32], [9.81, 5.83, 0.65], [2.32, 3.38, 10.78], [7.76, 7.42, 0.65], [11.29, 10.99, 7.13], [6.67, 2.02, 6.28], [8.84, 2.0, 5.18], [10.04, 7.36, 10.03], [5.02, 5.56, 7.46], [3.81, 0.78, 8.4], [9.64, 0.62, 1.04], [10.2, 9.23, 2.2], [6.42, 1.38, 8.91], [0.49, 5.23, 5.93], [7.78, 7.92, 5.92], [9.31, 3.2, 0.95], [4.84, 2.65, 3.52], [10.96, 10.97, 9.79], [0.5, 10.93, 1.35]], "Si": [[1.74, 5.42, 4.93], [2.05, 8.27, 8.67], [8.46, 3.6, 2.29], [0.41, 9.4, 1.91], [4.87, 1.66, 9.28], [7.3, 9.31, 5.24], [9.73, 5.73, 10.4], [10.41, 7.69, 8.47], [10.13, 2.95, 4.81], [8.09, 3.02, 6.28], [6.77, 8.25, 10.98], [9.64, 1.92, 0.03], [2.75, 3.57, 9.24], [4.34, 9.06, 1.1], [8.55, 6.36, 1.6], [9.72, 9.78, 3.73], [10.89, 0.6, 2.15], [1.36, 10.38, 6.85], [8.04, 1.51, 8.83], [3.48, 5.96, 7.48], [1.95, 7.56, 0.29], [6.01, 1.67, 3.0], [10.24, 10.76, 8.34], [1.87, 8.43, 4.46], [3.68, 0.89, 6.76], [4.47, 9.7, 3.94], [4.2, 0.65, 0.85], [6.45, 0.49, 5.71]]}}, "density": {"method": "The volume that VASP's r²SCAN+rVV10 gave after the learned potential's quench.", "known_error": "It was 4% from the measured density (root mean square) in 45 oxide glasses and dense films.", "g_per_cm3": 3.34}, "thermal_conductivity": {"method": "Calculated by the harmonic theory of Allen and Feldman, in r²SCAN+rVV10 without spin, by our plane-wave PAW DFT code. That relaxed the cell's atoms again at its volume, to 0.003 eV/Å, and found its force constants by perturbation theory, at 500 eV and Γ. They were interpolated to 4×4×4 wavevectors, with the long-ranged forces of the Born charges. A mode's diffusivity sums its couplings to the others by the heat flux, and we gave that sum's delta function a Gaussian's standard deviation of 1.3 meV, which is four spacings of the lower half of the modes. The modes have Bose–Einstein statistics, and the structure is frozen at every temperature. Anharmonicity, the long free paths of sound waves, any electrons' heat and a film's interfaces are left out.", "known_error": "It usually reads low, and it failed its check on films. For about 55 bulk oxide glasses at room temperature, it gave a median 0.8 of the measured value, and 0.65 to 1.1 for eight in ten. About a quarter of those were measured as diffusivities, which we multiplied by our own heat capacities. For 19 oxide and nitride films the median was 0.8 too, but that range was 0.5 to 1.6, and it predicted the changes between one laboratory's films no better than assuming none. In–Zn and In–Ga–Zn oxides read 0.45 to 0.75, and no oxide of Hf or Zr could be checked. Other temperatures are nearly unchecked, and the cold values can be much lower still, as Si₃N₄'s was at 100 K.", "at_300_k_w_per_m_k": 0.718, "along_x_y_and_z_at_300_k_w_per_m_k": [0.727, 0.629, 0.797], "by_temperature_w_per_m_k": {"100 K": 0.367, "150 K": 0.5, "200 K": 0.595, "250 K": 0.665, "300 K": 0.718, "400 K": 0.791, "500 K": 0.838, "600 K": 0.869}}, "dielectric_response": {"method": "Perturbation theory in r²SCAN+rVV10 by our DFT code, on a shifted 2×2×2 mesh, with the ions' part from the harmonic modes at Γ. One soft mode can dominate that part in a cell.", "known_error": "These weren't themselves checked against measurements. In 356 oxide cells both constants were a median 2% above those of a method in VASP, whose static constant erred by about 25% against measured oxides. That one was 1.6 to 1.8 times too high for five of nine films with much La or Zr, and only 0.4 to 0.6 of the four highest measured constants, those of Nb₂O₅, SrTa₂O₆, LaLuO₃ and a bismuth borate.", "electronic_dielectric_constant": 2.65, "static_dielectric_constant": 8.39, "mean_born_charges_e": {"La": 3.88, "O": -1.8, "Si": 3.27}}, "run_times": ["r²SCAN+rVV10 relaxation, perturbation theory with a field and Allen–Feldman sums in our DFT code (104 atoms): 493 s on 16 vCPUs (AMD EPYC)."]}